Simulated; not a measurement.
{"subject": "A step of wet etching: the Si–C bond of SiF₃–CH₂SiH₃, attacked in water by HF, with 3 further water molecules", "context": "The cluster is a free molecule that stands for one site of SiC or SiCO, with no lattice to hold it. The etchant is met in dilute HF. Clusters and etchants are crossed systematically, so this needn't be a workable etch, and one step's rate isn't a film's etch rate.", "cluster_smiles": "F[Si:1](F)(F)[CH2:2][SiH3]", "etchant_smiles": "[FH:3]", "numbered_atoms": "1 is the centre, 2 leaves it, and 3 or an atom like it attacks. Protons on N, O, S and halogens are free to move, so the names are of the starting forms.", "total_charge": 0, "method": {"search": "A learned potential (OrbMol-v2), with a correction for the solvent that we fitted to DFT, searched at random for the complexes, intermediates and saddles, with protons passing directly or by way of the other molecules. It kept only paths on which the named etchant breaks the named bond, though a water may bind the centre too, and which leave the cluster's other bonds whole. So an attack by another of the molecules, on another bond or on a capping group may be faster. Most of that search ran on a quicker network that we taught to copy the potential, which then refined the lowest. All structures are closed shells, so no path by way of radicals, or of the solid's own electrons and holes, was searched.", "structures_and_vibrations": "B3LYP-D4 in PySCF, in a C-PCM continuum of water with SMD's radii (but at least 2 Å for metals), then converged the lowest candidates, followed each saddle downhill to both its ends by relaxations in short steps, and gave the vibrations, by differences of its forces. Its basis is def2-SVP on H to F, and def2-TZVP on heavier atoms without the main groups' f functions, with diffuse functions on N, chalcogens and halogens. Every structure, vibration and energy here is from DFT or beyond. ", "energies": "Final energies are single points by PySCF, in the def2-TZVPD basis with density fitting, in SMD's continuum of water at 25 °C, with SMD18's radii for Br and I and at least 2 Å for each metal. Elements past Kr have def2's scalar-relativistic core potentials, and there is no other relativity, no spin–orbit coupling and no counterpoise correction. The second continuum is C-PCM, with 1.2 times the van der Waals radii (1.32 Å for H, and at least 2.4 Å for metals) and no surface tensions. The values in a vacuum are on the same structures. There most ions with two or more negative charges don't bind their last electrons, which only the basis holds in. CCSD(T) is a composite estimate of its basis limit in a vacuum, with ωB97M-V's solvation energy added: Hartree–Fock in quadruple zeta, MP2's correlation extrapolated from triple and quadruple zeta (both by PySCF), and Psi4's DLPNO-CCSD(T) less its local MP2 in triple zeta, with its normal cut-offs, but for a tight one on pairs and looser ones on triples. The bases are jun-cc-pV(n+d)Z for H, B to F and Al to Cl, cc-pwCVnZ for the d block, and aug-cc-pwCVnZ less its highest diffuse shell for the heavier p block, with core potentials from Cu on. The d block's outer cores and the heavier p block's d shells are correlated, and other cores are frozen. On 14 small reactions of ours, the local approximation was 0.014 eV (0.6% of their mean size) from canonical CCSD(T) on average, and at most 0.04 eV (3%), and bound every complex a little too weakly.", "charges_and_bond_orders": "Charges, Wiberg's bond orders (both in intrinsic atomic orbitals) and frontier levels are ωB97M-V's in SMD. Atoms are numbered by their lines in that point's own structure, and angles are in degrees.", "free_energies": "A free energy adds to each method's energy the zero-point and thermal terms of a rigid rotor and harmonic oscillator, with Grimme's free-rotor entropy for soft modes, at 1 mol/L. Each state is the lowest arrangement that was found for it, with no symmetry number or entropy of conformers, so values are for one bond. Changes of conformer and of hydrogen bonds, the moves of protons away from an intermediate's centre or within the reactants' and products' complexes, and a metal's uptake of water are all taken to be fast.", "barriers_and_rates": "The barrier is the largest rise in free energy along the path, from the separate reactants, their complex, or any intermediate that is reached before that rise's top. B3LYP-D4, with estimated thermal terms, judges which minima off the path are so reached. But where such a minimum seemed deep enough to raise the barrier, and its way in lay within about 30 kJ/mol of that top, ωB97M-V at 25 °C settles it for all methods. Every method's barrier is along the path that is lowest by ωB97M-V, which needn't be its own lowest. Rates are Eyring's, with no tunnelling or recrossing. The continuum is that of pure water at 25 °C at every temperature, which is a rough stand-in for a hot or concentrated bath, and its own entropy is counted in the energy. Bringing molecules together costs a gas's entropy here, so a barrier from the separate reactants probably grows too fast with temperature, by roughly 15 kJ/mol in 100 K, and these rates give no reliable activation energy."}, "known_errors": "These calculations missed their check against measurements, in every method. On 31 measured rates of molecules in water, ωB97M-V's barriers are 13 kJ/mol (17%) off on average, which is over a hundredfold in rate. It orders 49 of 53 clearly different pairs of molecules' rates rightly, but its differences are about as far off as the measured ones are large. Against 19 etch rates of Si, Ge and their compounds, each taken as one site's barrier, it's 27 kJ/mol (30%) off, and orders only 16 of 21 clear pairs rightly, so it doesn't predict selectivities. Its 22 activation energies are 30 kJ/mol (51%) too low on average. No molecule tested an oxidation, fluoride's attack on Si, or any bond of Si or Ge but Si–O, and nothing tested HfO₂, ZrO₂, a low-k film or any III–V compound but AlN. In our own tests, three new searches in place of the one, with an earlier and less thorough way of following them up, moved 102 barriers by 4 kJ/mol (6%) on average, 13 of them by over 10, and by at most 26. Converging and vibrating the structures again in a triple-zeta basis on every atom moved 21 smaller cases' barriers by 1.2 kJ/mol (1.4%) on average, and by at most 4. The forces leave out the grid's response. Adding it, on a finer grid, moved 34 structures' free energies by 0.3 kJ/mol on average (0.4% of a typical barrier), and by at most 3.", "separate_reactants": {"about": "The zero of every level is the cluster alone at 1 mol/L, and the etchant together with its waters at 1 mol/L, each in the continuum.", "cluster": {"centre": "Si2", "centre's_charge": 2.04, "centre's_neighbours": [{"atoms": "Si2–C5", "group": "CH₂(Si), which leaves", "length_ang": 1.812, "bond_order": 0.83, "charge": -1.17}, {"atoms": "Si2–F1", "group": "F", "length_ang": 1.598, "bond_order": 0.65, "charge": -0.57, "hydrogen_bonds_accepted": 0, "angle_from_the_leaving_atom": 113}, {"atoms": "Si2–F3", "group": "F", "length_ang": 1.598, "bond_order": 0.65, "charge": -0.57, "hydrogen_bonds_accepted": 0, "angle_from_the_leaving_atom": 113}, {"atoms": "Si2–F4", "group": "F", "length_ang": 1.598, "bond_order": 0.66, "charge": -0.57, "hydrogen_bonds_accepted": 0, "angle_from_the_leaving_atom": 114}], "highest_filled_eV": -11.621, "lowest_empty_eV": 0.844}, "etchant_with_its_waters": {"molecules": "HF + 3 H₂O", "highest_filled_eV": -11.694}}, "mechanism": "associative: the centre takes a new group, and the bond breaks afterwards", "lowest_path_found": [{"point": "the reactants' complex", "molecules": "Si₂CH₅F₃ + HF + 3 H₂O", "free_energy_at_25_C_kJ_per_mol": {"ωB97M-V": 30.2, "PBE0-D3(BJ)": 31.0, "r²SCAN-D4": 28.9, "LC-ωPBE-D3(BJ)": 31.2, "CCSD(T)": 33.2, "ωB97M-V in C-PCM": 35.1}, "energy_without_thermal_terms_by_ωB97M-V_kJ_per_mol": -18.5, "centre": "Si2", "centre's_charge": 2.02, "centre's_neighbours": [{"atoms": "Si2–C5", "group": "CH₂(Si), which leaves", "length_ang": 1.811, "bond_order": 0.83, "charge": -1.16}, {"atoms": "Si2–F1", "group": "F", "length_ang": 1.602, "bond_order": 0.65, "charge": -0.57, "hydrogen_bonds_accepted": 0, "angle_from_the_leaving_atom": 112}, {"atoms": "Si2–F3", "group": "F", "length_ang": 1.597, "bond_order": 0.65, "charge": -0.57, "hydrogen_bonds_accepted": 0, "angle_from_the_leaving_atom": 114}, {"atoms": "Si2–F4", "group": "F", "length_ang": 1.597, "bond_order": 0.66, "charge": -0.57, "hydrogen_bonds_accepted": 0, "angle_from_the_leaving_atom": 114}]}, {"point": "saddle 1", "what": "Between the two ends of its descents, Si2–F7 forms and H16 moves from F7 to O10.", "unstable_mode_per_cm": "213i", "that_mode_mostly_changes": ["Si2–F7", "F7–H16", "O10–H16"], "free_energy_at_25_C_kJ_per_mol": {"ωB97M-V": 39.2, "PBE0-D3(BJ)": 43.0, "r²SCAN-D4": 36.6, "LC-ωPBE-D3(BJ)": 41.3, "CCSD(T)": 48.0, "ωB97M-V in C-PCM": 48.1}, "energy_without_thermal_terms_by_ωB97M-V_kJ_per_mol": -9.9, "centre": "Si2", "centre's_charge": 1.98, "centre's_neighbours": [{"atoms": "Si2–C5", "group": "CH₂(Si), which leaves", "length_ang": 1.83, "bond_order": 0.82, "charge": -1.14}, {"atoms": "Si2–F1", "group": "F", "length_ang": 1.631, "bond_order": 0.6, "charge": -0.6, "hydrogen_bonds_accepted": 0, "angle_from_the_leaving_atom": 104}, {"atoms": "Si2–F3", "group": "F", "length_ang": 1.605, "bond_order": 0.64, "charge": -0.57, "hydrogen_bonds_accepted": 0, "angle_from_the_leaving_atom": 120}, {"atoms": "Si2–F4", "group": "F", "length_ang": 1.611, "bond_order": 0.64, "charge": -0.57, "hydrogen_bonds_accepted": 1, "angle_from_the_leaving_atom": 119}, {"atoms": "Si2–F7", "group": "F", "length_ang": 2.34, "bond_order": 0.16, "charge": -0.61, "hydrogen_bonds_accepted": 1, "angle_from_the_leaving_atom": 83}], "other_changing_bonds": [{"atoms": "F7–H16", "length_ang": 1.159, "bond_order": 0.39}, {"atoms": "O10–H16", "length_ang": 1.188, "bond_order": 0.44}]}, {"point": "intermediate 1", "what": "an adduct", "molecules": "Si₂CH₅F₄⁻ + H₃O⁺ + 2 H₂O", "free_energy_at_25_C_kJ_per_mol": {"ωB97M-V": 14.2, "PBE0-D3(BJ)": 17.6, "r²SCAN-D4": 12.3, "LC-ωPBE-D3(BJ)": 15.5, "CCSD(T)": 23.2, "ωB97M-V in C-PCM": 29.1}, "energy_without_thermal_terms_by_ωB97M-V_kJ_per_mol": -42.3, "centre": "Si2", "centre's_charge": 1.96, "centre's_neighbours": [{"atoms": "Si2–C5", "group": "CH₂(Si), which leaves", "length_ang": 1.858, "bond_order": 0.76, "charge": -1.14}, {"atoms": "Si2–F1", "group": "F", "length_ang": 1.639, "bond_order": 0.61, "charge": -0.6, "hydrogen_bonds_accepted": 0, "angle_from_the_leaving_atom": 123}, {"atoms": "Si2–F3", "group": "F", "length_ang": 1.696, "bond_order": 0.52, "charge": -0.65, "hydrogen_bonds_accepted": 0, "angle_from_the_leaving_atom": 95}, {"atoms": "Si2–F4", "group": "F", "length_ang": 1.657, "bond_order": 0.57, "charge": -0.59, "hydrogen_bonds_accepted": 1, "angle_from_the_leaving_atom": 121}, {"atoms": "Si2–F7", "group": "F", "length_ang": 1.766, "bond_order": 0.44, "charge": -0.61, "hydrogen_bonds_accepted": 1, "angle_from_the_leaving_atom": 92}]}, {"point": "saddle 2", "what": "Between the two ends of its descents, Si2–O9 forms, Si2–C5 breaks, H20 moves from O9 to C5 and H21 moves from O10 to O9.", "unstable_mode_per_cm": "1093i", "that_mode_mostly_changes": ["O9–H20", "C5–H20"], "free_energy_at_25_C_kJ_per_mol": {"ωB97M-V": 141.4, "PBE0-D3(BJ)": 139.4, "r²SCAN-D4": 126.0, "LC-ωPBE-D3(BJ)": 141.4, "CCSD(T)": 152.5, "ωB97M-V in C-PCM": 147.7}, "energy_without_thermal_terms_by_ωB97M-V_kJ_per_mol": 93.3, "centre": "Si2", "centre's_charge": 2.03, "centre's_neighbours": [{"atoms": "Si2–C5", "group": "CH₃(Si), which leaves", "length_ang": 1.986, "bond_order": 0.5, "charge": -1.1}, {"atoms": "Si2–F1", "group": "F", "length_ang": 1.665, "bond_order": 0.55, "charge": -0.62, "hydrogen_bonds_accepted": 0, "angle_from_the_leaving_atom": 89}, {"atoms": "Si2–F3", "group": "F", "length_ang": 1.628, "bond_order": 0.62, "charge": -0.59, "hydrogen_bonds_accepted": 0, "angle_from_the_leaving_atom": 129}, {"atoms": "Si2–F4", "group": "F", "length_ang": 1.625, "bond_order": 0.62, "charge": -0.59, "hydrogen_bonds_accepted": 0, "angle_from_the_leaving_atom": 117}, {"atoms": "Si2–F7", "group": "F", "length_ang": 1.695, "bond_order": 0.51, "charge": -0.61, "hydrogen_bonds_accepted": 1, "angle_from_the_leaving_atom": 87}, {"atoms": "Si2–O9", "group": "OH₂", "length_ang": 3.13, "bond_order": 0, "charge": -0.69, "hydrogen_bonds_accepted": 1, "angle_from_the_leaving_atom": 57}], "other_changing_bonds": [{"atoms": "C5–H20", "length_ang": 1.315, "bond_order": 0.47}, {"atoms": "O9–H20", "length_ang": 1.341, "bond_order": 0.3}]}, {"point": "the products' complex", "molecules": "SiHOF₄⁻ + SiCH₆ + H₃O⁺ + H₂O", "free_energy_at_25_C_kJ_per_mol": {"ωB97M-V": -64.4, "PBE0-D3(BJ)": -55.1, "r²SCAN-D4": -71.4, "LC-ωPBE-D3(BJ)": -60.1, "CCSD(T)": -58.3, "ωB97M-V in C-PCM": -52.4}, "energy_without_thermal_terms_by_ωB97M-V_kJ_per_mol": -123.7, "centre": "Si2", "centre's_charge": 2.06, "centre's_neighbours": [{"atoms": "Si2–C5", "group": "CH₃(Si), which leaves", "length_ang": 4.13, "bond_order": 0, "charge": -0.88}, {"atoms": "Si2–F1", "group": "F", "length_ang": 1.697, "bond_order": 0.5, "charge": -0.62, "hydrogen_bonds_accepted": 1}, {"atoms": "Si2–F3", "group": "F", "length_ang": 1.63, "bond_order": 0.6, "charge": -0.6, "hydrogen_bonds_accepted": 0}, {"atoms": "Si2–F4", "group": "F", "length_ang": 1.63, "bond_order": 0.6, "charge": -0.6, "hydrogen_bonds_accepted": 0}, {"atoms": "Si2–F7", "group": "F", "length_ang": 1.684, "bond_order": 0.53, "charge": -0.64, "hydrogen_bonds_accepted": 0}, {"atoms": "Si2–O8", "group": "OH", "length_ang": 1.678, "bond_order": 0.66, "charge": -0.84, "hydrogen_bonds_accepted": 1}]}], "barrier": {"at_25_C_kJ_per_mol": {"ωB97M-V": 141.4, "PBE0-D3(BJ)": 139.4, "r²SCAN-D4": 126.0, "LC-ωPBE-D3(BJ)": 141.4, "CCSD(T)": 152.5, "ωB97M-V in C-PCM": 147.7}, "range_over_the_methods_kJ_per_mol": 26.5, "that_range_as_percent_of_ωB97M-V's_barrier": 19, "by_ωB97M-V_it_runs": "from the separate reactants to saddle 2", "its_parts_by_ωB97M-V_kJ_per_mol": {"energy_in_a_vacuum": 116.4, "the_continuum": -23.1, "zero_point_energy": -2.1, "thermal_enthalpy": 0.3, "minus_T_times_entropy": 49.9}, "the_same_rise_by_the_structures'_B3LYP-D4_kJ_per_mol": 153.7}, "rates": [{"celsius": 25, "barrier_by_ωB97M-V_kJ_per_mol": 141.4, "log10_of_the_rate_per_second_with_1_mol_per_L_of_etchant": {"ωB97M-V": -12.0, "PBE0-D3(BJ)": -11.6, "r²SCAN-D4": -9.3, "LC-ωPBE-D3(BJ)": -12.0, "CCSD(T)": -13.9, "ωB97M-V in C-PCM": -13.1}, "log10_of_the_dilute_rate_constant_from_the_separate_reactants_by_ωB97M-V_L_per_mol_s": -12.0}, {"celsius": 80, "barrier_by_ωB97M-V_kJ_per_mol": 151.0, "log10_of_the_rate_per_second_with_1_mol_per_L_of_etchant": {"ωB97M-V": -9.5, "PBE0-D3(BJ)": -9.2, "r²SCAN-D4": -7.2, "LC-ωPBE-D3(BJ)": -9.5, "CCSD(T)": -11.1, "ωB97M-V in C-PCM": -10.4}}], "other_minima": [{"point": "intermediate 2", "what": "an adduct", "molecules": "Si₂CH₇OF₃ + HF + 2 H₂O", "free_energy_at_25_C_kJ_per_mol": {"ωB97M-V": 35.8, "PBE0-D3(BJ)": 39.5, "r²SCAN-D4": 35.3, "LC-ωPBE-D3(BJ)": 37.1, "CCSD(T)": 42.1, "ωB97M-V in C-PCM": 41.1}, "energy_without_thermal_terms_by_ωB97M-V_kJ_per_mol": -20.7, "centre": "Si2", "centre's_charge": 1.94, "centre's_neighbours": [{"atoms": "Si2–C5", "group": "CH₂(Si), which leaves", "length_ang": 1.849, "bond_order": 0.79, "charge": -1.14}, {"atoms": "Si2–F1", "group": "F", "length_ang": 1.629, "bond_order": 0.62, "charge": -0.59, "hydrogen_bonds_accepted": 0, "angle_from_the_leaving_atom": 122}, {"atoms": "Si2–F3", "group": "F", "length_ang": 1.672, "bond_order": 0.55, "charge": -0.63, "hydrogen_bonds_accepted": 0, "angle_from_the_leaving_atom": 97}, {"atoms": "Si2–F4", "group": "F", "length_ang": 1.631, "bond_order": 0.6, "charge": -0.59, "hydrogen_bonds_accepted": 0, "angle_from_the_leaving_atom": 123}, {"atoms": "Si2–O9", "group": "OH₂", "length_ang": 1.97, "bond_order": 0.36, "charge": -0.71, "hydrogen_bonds_accepted": 0, "angle_from_the_leaving_atom": 89}], "imaginary_modes_counted_as_real_per_cm": ["9i"]}], "net_reaction": {"about": "That bond's reaction with the neutral reagent, between separate molecules in the continuum with no explicit water, each at 1 mol/L but for water, which is pure. Against eight measured equilibria, ωB97M-V's net reactions are 28 kJ/mol (109%) too favourable for the four in which HF replaces a borate's OH, and 6 (47%) off on average for the rest. Against the NBS tables (Wagman et al., J. Phys. Chem. Ref. Data 11, Suppl. 2, 1982), ωB97M-V in SMD hydrates a lone HF 14 kJ/mol (43%) too weakly, and a water 4 kJ/mol (16%) too strongly, which by itself makes the side with HF too high.", "smiles": "F + F[Si](F)(F)C[SiH3] >> C[SiH3] + F[Si](F)(F)F", "free_energy_at_25_C_kJ_per_mol": {"ωB97M-V": -93.4, "PBE0-D3(BJ)": -87.0, "r²SCAN-D4": -101.4, "LC-ωPBE-D3(BJ)": -84.6, "CCSD(T)": -98.6, "ωB97M-V in C-PCM": -98.2}, "energy_without_thermal_terms_by_ωB97M-V_kJ_per_mol": -89.0}, "other_saddles_or_held_points": {"about": "These are the structures' own B3LYP-D4 energies, with no thermal terms, above the reactants' complex. None is on the paths above.", "list": [{"between": ["the reactants' complex", "intermediate 2"], "is_a_saddle": true, "energy_kJ_per_mol": 7.0, "changing_bonds_ang": ["Si–O 2.68"]}, {"between": ["the reactants' complex", "an adduct"], "is_a_saddle": true, "energy_kJ_per_mol": 44.7, "changing_bonds_ang": ["Si–F 2.25", "Si–O 1.95", "F–H 1.09", "O–H 1.27"]}, {"between": ["the products' complex", "an adduct"], "is_a_saddle": true, "energy_kJ_per_mol": 135.9, "changing_bonds_ang": ["Si–C 2.05", "C–H 1.41", "O–H 1.24"]}, {"between": ["an adduct", "a side reaction's product"], "is_a_saddle": true, "energy_kJ_per_mol": 144.1, "changing_bonds_ang": ["Si–C 2.06", "C–H 1.38", "F–H 1.19", "F–H 1.62", "O–H 1.08", "O–H 1.39"]}, {"between": ["the products' complex", "intermediate 2"], "is_a_saddle": true, "energy_kJ_per_mol": 149.7, "changing_bonds_ang": ["Si–C 2.05", "Si–F 2.65", "C–H 1.34", "F–H 1.22", "O–H 1.46", "O–H 1.05"]}]}, "starts_in_the_search": 7868, "series": ["Si–CH₂SiH₃, with OH or F on the centre, in which what changes is the number of F groups on the centre", "SiF₃ bound to a bridging C, in which what changes is the group that leaves", "SiF–CH₂SiH₃, with F or CH₂SiH₃ on the centre, in which what changes is the number of CH₂SiH₃ groups on the centre", "SiF₃ bound to SiH₃ through a bridge, in which what changes is the bridge", "SiF₃–CH₂SiH₃ with each etchant"], "structures_ang": {"the separate cluster": ["F 0.192 -0.428 2.384", "Si 0.651 -1.024 0.973", "F -0.305 -2.278 0.713", "F 2.100 -1.648 1.229", "C 0.609 0.200 -0.362", "Si -1.062 0.958 -0.806", "H 1.299 1.018 -0.084", "H 1.024 -0.279 -1.268", "H -1.998 -0.102 -1.254", "H -1.639 1.645 0.375", "H -0.871 1.939 -1.900"], "the reactants' complex": ["F 1.893 -1.100 -3.152", "Si 0.692 -0.929 -2.106", "F -0.113 0.351 -2.621", "F -0.254 -2.188 -2.373", "C 1.297 -0.792 -0.404", "Si 2.413 0.670 0.013", "F -1.674 -1.703 1.560", "O -2.232 -0.545 -0.483", "O -0.457 0.627 2.533", "O -1.432 1.878 0.284", "H 1.852 -1.722 -0.184", "H 0.427 -0.768 0.272", "H 3.609 0.666 -0.866", "H 2.847 0.563 1.425", "H 1.680 1.944 -0.182", "H -1.988 0.407 -0.293", "H -3.181 -0.549 -0.684", "H -1.943 -1.244 0.685", "H -0.853 -0.247 2.339", "H -0.868 0.909 3.364", "H -1.019 1.546 1.119", "H -0.697 2.227 -0.244"], "saddle 1": ["F -2.712 -2.052 -0.948", "Si -1.950 -0.640 -0.657", "F -3.227 0.210 -0.186", "F -1.534 -0.287 -2.173", "C -0.640 -1.078 0.543", "Si -0.913 -0.611 2.346", "F -1.076 1.516 -0.401", "O 2.575 0.879 1.273", "O 1.384 -0.188 -2.776", "O 1.215 1.679 -0.882", "H 0.314 -0.628 0.229", "H -0.518 -2.174 0.502", "H 0.186 -1.183 3.164", "H -0.927 0.859 2.530", "H -2.202 -1.164 2.835", "H 0.057 1.611 -0.627", "H 2.537 -0.085 1.383", "H 2.184 1.234 2.087", "H 0.440 -0.380 -2.912", "H 1.706 0.107 -3.643", "H 1.729 1.371 -0.081", "H 1.372 1.004 -1.605"], "intermediate 1": ["F 2.018 -2.754 1.450", "Si 0.691 -1.966 0.899", "F -0.265 -3.324 1.247", "F 0.328 -2.164 -0.706", "C -0.299 -0.806 1.960", "Si -1.755 0.003 1.101", "F 1.781 -0.675 0.387", "O 0.458 3.224 -0.671", "O 1.457 1.018 -1.510", "O -0.259 -0.373 -2.791", "H 0.341 0.005 2.345", "H -0.709 -1.360 2.820", "H -2.531 0.832 2.061", "H -1.305 0.887 -0.004", "H -2.673 -1.016 0.527", "H -0.273 -1.126 -2.168", "H 1.062 3.711 -0.085", "H -0.331 3.050 -0.131", "H 1.060 1.895 -1.151", "H 0.741 0.540 -2.080", "H 1.620 0.403 -0.734", "H -1.157 -0.004 -2.765"], "saddle 2": ["F 1.976 0.836 -2.324", "Si 1.447 1.075 -0.764", "F 0.201 1.981 -1.290", "F 2.777 1.922 -0.369", "C 1.526 -0.888 -0.471", "Si 0.872 -2.267 0.703", "F 0.861 1.197 0.822", "O -1.533 2.275 1.675", "O -1.014 -0.816 -1.172", "O -2.840 0.678 -0.093", "H 2.324 -0.586 0.238", "H 2.001 -1.366 -1.336", "H 2.033 -2.823 1.433", "H -0.097 -1.681 1.653", "H 0.241 -3.321 -0.118", "H -1.674 2.057 2.609", "H -0.631 1.955 1.474", "H -2.437 1.257 0.606", "H -1.082 -0.706 -2.135", "H 0.258 -0.697 -0.764", "H -1.715 -0.214 -0.745", "H -3.495 0.132 0.368"], "the products' complex": ["F 1.892 1.123 -0.547", "Si 0.573 2.173 -0.747", "F 0.589 2.478 0.854", "F 1.496 3.133 -1.687", "C -0.484 -0.801 1.917", "Si -2.198 -0.352 1.323", "F -0.738 3.210 -0.947", "O -0.301 0.899 -1.403", "O 2.372 -1.547 -0.296", "O 0.250 -1.568 -1.616", "H -0.392 -1.892 2.044", "H -0.274 -0.320 2.886", "H -2.337 1.116 1.131", "H -3.225 -0.775 2.314", "H -2.520 -1.016 0.033", "H 0.278 -0.474 1.196", "H -1.203 1.119 -1.683", "H 0.006 -0.562 -1.571", "H 2.379 -0.573 -0.185", "H 2.258 -1.912 0.597", "H 1.148 -1.664 -1.067", "H 0.433 -1.795 -2.546"], "intermediate 2": ["F -2.017 -0.165 0.274", "Si -0.815 -1.264 0.327", "F -1.871 -2.525 0.630", "F -0.124 -1.413 1.797", "C -0.057 -1.963 -1.207", "Si 1.487 -2.993 -0.919", "F 0.007 2.027 -1.811", "O -0.674 3.631 -0.150", "O 0.414 0.269 0.180", "O 0.049 2.159 2.048", "H -0.795 -2.613 -1.704", "H 0.218 -1.161 -1.911", "H 1.199 -4.129 -0.007", "H 2.567 -2.173 -0.314", "H 1.982 -3.542 -2.208", "H -1.633 3.789 -0.159", "H -0.479 3.187 0.713", "H -0.310 2.736 -1.134", "H -0.629 1.945 2.710", "H 0.342 0.923 0.931", "H 0.818 2.466 2.556", "H 0.322 0.810 -0.641"]}, "run_times": ["search by a learned potential (OrbMol-v2) plus a model of solvation, 4 runs (11 to 22 atoms): 21 to 1,183 s each on 16 vCPUs (AMD EPYC).", "convergence of saddles, with the descents to their ends, by B3LYP-D4 in C-PCM water, in PySCF, 6 runs (22 atoms): 282 to 1,026 s each on 8 vCPUs (AMD EPYC, Intel Xeon).", "relaxation of the lowest candidates by B3LYP-D4 in C-PCM water, in PySCF, 5 runs (22 atoms): 195 to 492 s each on 8 vCPUs (AMD EPYC, Intel Xeon).", "vibrations by B3LYP-D4 in C-PCM water, in PySCF, 6 runs (22 atoms): 380 to 714 s each on 16 vCPUs (AMD EPYC, Intel Xeon).", "def2-TZVPD single points in PySCF, in four functionals in SMD water, and in ωB97M-V also in C-PCM and a vacuum, 15 runs (2 to 22 atoms): 11 to 694 s each on 4 vCPUs (AMD EPYC, Intel Xeon).", "relaxation of the lowest candidates by B3LYP-D4 in C-PCM water, in PySCF, 9 runs (2 to 11 atoms): 12 to 117 s each on 4 vCPUs (AMD EPYC, Intel Xeon).", "vibrations by B3LYP-D4 in C-PCM water, in PySCF, 6 runs (2 to 11 atoms): 7 to 190 s each on 4 vCPUs (AMD EPYC, Intel Xeon).", "search by a learned potential (OrbMol-v2) plus a model of solvation, 3 runs (2 to 8 atoms): 11 to 22 s each on 4 vCPUs (AMD EPYC, Intel Xeon)."]}